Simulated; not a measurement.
{"formula": "Y8PTe3Se3", "space_group": "R-3m", "property": "plasma frequency and Fermi velocity", "method": {"name": "r²SCAN+rVV10", "program": "The DFT code and BoltzTraP2 26.3.1", "known_error": "In our tests on 28 metals, its plasma frequencies missed the measured ones by 13% in the median and were mostly too high, most of all in the magnets Fe and FeSn, at 1.7 and 2.6 times the measured."}, "notes": ["BoltzTraP2 interpolated the bands from 417 irreducible k-points. The sums over the Fermi surface are at 300 K, without spin–orbit coupling. The plasma frequency is Drude's, unscreened. All electrons are taken to have one mean free path λ, which isn't calculated. Correlations that make electrons heavier are left out."], "values": {"plasma_frequency_eV": 2.36, "rms_fermi_velocity_1e5_m_per_s": 4.21, "resistivity_times_mean_free_path_1e-16_ohm_m2": 40.5, "lowest_plasma_frequency_eV": 1.67, "highest_plasma_frequency_eV": 2.63, "resistivity_times_mean_free_path_along_best_axis_1e-16_ohm_m2": 32.5, "resistivity_times_mean_free_path_along_worst_axis_1e-16_ohm_m2": 80.6}, "structure": {"cell": {"a": 8.245, "c": 20.84}, "sites": [["Y", "6c", 0, 0, 0.2618], ["Y", "18h", 0.161, 0.839, 0.0721], ["P", "3a", 0, 0, 0], ["Te", "9d", 0.5, 0, 0.5], ["Se", "9e", 0.5, 0, 0]], "relaxed_in": "r²SCAN+rVV10", "starting_structure": "a calculated one from the Alexandria database"}, "ground_state": {"method": "r²SCAN+rVV10", "program": "dft", "energy_above_hull_meV_per_atom": 67, "magnetic_order": "none"}, "notes_on_the_results": {"notes": ["The plasma frequency is 2.63 eV in the ab plane and 1.67 along c, with a root mean square of 2.36. On their own k-mesh, these sums have 0.33 states per eV and atom at the Fermi level.", "The resistivity times λ is 32.5 × 10⁻¹⁶ Ω m² in the ab plane and 80.6 along c, with a harmonic mean of 40.5."]}, "run_times": {"this_property": ["r²SCAN+rVV10 single point with band energies, 7 runs (15 atoms, 5×5×5 k-mesh): from 15 s (bands at 32 k-points) to 48 s (bands at 320 k-points) on 16 vCPUs, summing to 3.5 min.", "BoltzTraP2, band interpolation and Boltzmann transport, 4 runs (15 atoms, 6 bands): from 2 s (32 irreducible k-points) to 3 s (417 irreducible k-points) on 4 vCPUs (AMD EPYC), summing to 9 s.", "Together these used 56 vCPU-minutes."]}}